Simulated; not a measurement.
{"material": "NbCo₂ on ZnO(10-10)", "family": "contacts to zinc oxide and gallium oxide", "design": {"semiconductor": "ZnO", "face": "(10-10)", "contact": "NbCo2"}, "method": "Our DFT code. The contact is strained by up to 7% to fit the semiconductor's face, in up to eight orientations. For each, the learned potential PET-MAD searches where the two crystals end and how their outer atoms lie. Cells are ranked by its interface energy plus its energy for straining 1 nm of the contact. The lowest four, of those within 0.4 J/m² of the lowest, are relaxed in r²SCAN with PAW at 480 eV. Each alternates semiconductor and contact, with no vacuum and two interfaces, which are searched separately. Unless the face is polar, its barrier is the mean of the two. The electrostatic potential in the semiconductor's middle places the bulk's HSE06 band edges against r²SCAN's Fermi level, and the result is the mean over the cells. A cell's k-mesh is shifted to leave out the zone's centre and its other high-symmetry points, so that r²SCAN's narrow gap holds the Fermi level back less. VASP supplied the edges' small steps from the k-mesh to the true extrema, and the valence edge's rise by spin–orbit coupling.", "check_against_measurements": {"summary": "This method failed its comparison with measurements on such contacts. Against published electron barriers of 28 contacts on ZnO and β-Ga₂O₃, it was 0.57 eV off (root mean square), and 0.28 eV too low on average. The difference between two contacts was 0.75 eV off, which is worse than the 0.25 eV of predicting none, as it makes barriers vary with the metal far more than measured ones do. Compounds and interface energies are unchecked. That comparison came before the search was made to favour stoichiometric faces, and a rerun of most of its cases was still worse than predicting none. The calculated gaps of ZnO and β-Ga₂O₃ are only 2.50 and 4.19 eV, against a measured 3.35 (as quoted in Allen's thesis, University of Canterbury, 2008) and 4.88 (as quoted by Mock et al., Physical Review B 96, 245205, 2017), so hole barriers are probably too low. So these values are this method's, and aren't known to be a real contact's.", "properties": {}}, "no_result": "1 of its 1 cells gave no result, as their electrons didn't reach self-consistency, their distances or energies were impossible, or their runs were lost.", "run_times": ["structure search with the learned potential PET-MAD (222 atoms): 1,793 s on 16 vCPUs (AMD EPYC)."]}